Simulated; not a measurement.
{"material": "amorphous Ge₂₈Sb₁₉Se₂₇Te₂₆", "family": "infrared chalcogenide glasses", "design": {"base": "Ge", "second": "Te", "second_percent": 26, "third": "Sb", "third_percent": 19, "fourth": "Se", "fourth_percent": 27}, "nominal_atomic_percent": {"Ge": 28.0, "Sb": 19.0, "Se": 27.0, "Te": 26.0}, "method": "One cell of this glass, which learned potentials quenched from the melt and DFT then relaxed. One cell's values scatter about the glass's. The melts were cooled under a load, which was chosen to bring six trial glasses near their measured densities. So fast a quench leaves more disorder than a real glass has, and the composition may really crystallise or unmix. VASP then calculated the cells in r²SCAN+rVV10 at one k-point, without spin. A cell counts as relaxed if no force is over 0.15 eV/Å. A learned potential proposes how the ions follow a strain or a field, and directions in which it slides are pinned. That can leave one cell's modulus a fifth too high. The moduli are Voigt's averages, an upper bound. Neighbours are counted within 0.4 Å of the sum of their covalent radii but not across four-membered rings, and their means are over the atoms. The mean bond length averages each kind of bond's median. The formation energy is from the elements' crystals and molecules, whose runs had their own cutoff and k-meshes, with no correction. The electrons' responses are plain r²SCAN's. The spectrum is of independent electrons on a finer mesh, with the empty bands raised by HSE06's shift. Tauc's line is fitted where α is 100,000 to 400,000 per cm. The index is at 1550 nm, from that spectrum alone. The index leaves out the defects' absorption, below the Tauc gap or under 0.25 eV in r²SCAN. A nearly gapless cell's index can be a fifth from the others'.", "check_against_measurements": {"summary": "Against measurements on chalcogenide films and glasses, this method's mean error, and its root-mean-square error in a change, were: density 3% low and 4% (32 cases, and 1 with no value); Young's modulus 14% low and 20% (32 cases); index 7% high and 11% (18 cases); dielectric constant κ 4% high and 24% (8 cases, and 2 with no value); Tauc gap 22% low and 29% (27 cases). Over amorphous materials of all sorts, they were 1% high and 2% for 50 bond lengths, and 1% high and 13% for 53 coordination numbers. Between like materials the Tauc gap did no better than predicting no change. There were too few cases to judge dielectric constant κ. No formation energy or thermal conductivity was compared.", "properties": {"density": {"bar": "met", "least_change_taken_as_resolved": "10%"}, "Young's modulus": {"bar": "missed, with an error in a change of 20%, against a bar of 13% and 44% for predicting no change", "least_change_taken_as_resolved": "22%"}, "refractive index": {"bar": "missed, with an error in a change of 11%, against a bar of 3.5% and 22% for predicting no change", "least_change_taken_as_resolved": "13%"}, "mean bond length": {"bar": "missed, with an error in a change of 2.7% among films, against a bar of 2% and 22% for predicting no change", "least_change_taken_as_resolved": "4%"}, "mean coordination number": {"bar": "missed, with an error in a change of 13% (15% among films), against a bar of 10% and 69% for predicting no change", "least_change_taken_as_resolved": "17%"}}, "failed": {"Tauc gap, between like materials": "an error in a change of 29%, against a bar of 9% and 24% for predicting no change"}}, "atoms_in_the_cell": {"Ge": 27, "Sb": 18, "Se": 26, "Te": 25}, "density_g_per_cm3": 5.389, "youngs_modulus_gpa": 26.86, "mean_coordination": 2.833, "mean_bond_length_angstrom": 2.653, "formation_energy_ev_per_atom": -0.056, "bulk_modulus_gpa": 19.852, "shear_modulus_gpa": 10.537, "failures": [], "structure_from_the_learned_potential": {"cubic_cell_side_angstrom": 14.294, "positions_angstrom": {"Ge": [[5.916, 2.781, 2.788], [9.022, 7.502, 11.236], [2.445, 1.758, 10.877], [1.263, 6.964, 1.192], [10.223, 9.089, 2.579], [4.688, 2.595, 10.266], [1.303, 13.891, 0.307], [9.268, 0.945, 1.709], [1.447, 6.825, 11.569], [13.195, 11.941, 7.896], [8.033, 0.179, 9.986], [3.473, 6.691, 0.035], [11.549, 10.792, 10.984], [13.21, 2.746, 4.79], [5.529, 8.124, 4.931], [11.318, 3.289, 0.354], [2.413, 4.242, 3.154], [9.065, 12.943, 6.247], [8.388, 13.957, 13.95], [3.753, 12.031, 4.301], [13.267, 13.026, 3.491], [9.064, 7.3, 5.495], [5.284, 10.932, 7.718], [0.053, 13.812, 10.461], [7.946, 4.359, 2.506], [14.244, 0.514, 12.734], [9.517, 10.426, 8.982]], "Sb": [[12.57, 3.845, 10.869], [6.959, 1.784, 6.668], [7.039, 7.763, 0.448], [0.998, 4.351, 7.321], [4.798, 7.812, 10.954], [7.009, 12.111, 3.169], [2.941, 6.637, 4.615], [6.25, 2.753, 12.504], [11.828, 4.326, 2.983], [3.809, 14.173, 1.201], [1.741, 11.778, 9.946], [0.717, 10.21, 13.015], [11.655, 6.514, 5.41], [7.48, 4.239, 8.136], [10.397, 11.08, 0.719], [11.621, 7.255, 8.368], [11.947, 0.699, 14.123], [1.357, 12.898, 7.199]], "Se": [[8.857, 3.143, 0.293], [11.887, 5.038, 13.098], [5.699, 12.639, 5.514], [6.282, 0.163, 12.857], [1.903, 8.36, 3.019], [7.458, 6.235, 12.751], [7.735, 11.888, 8.152], [4.782, 10.946, 2.434], [7.812, 11.607, 0.356], [12.799, 3.751, 6.963], [0.083, 5.484, 9.884], [2.676, 14.017, 3.589], [12.244, 13.546, 9.395], [3.477, 5.359, 12.354], [0.913, 1.385, 9.109], [1.092, 2.653, 12.646], [12.979, 11.794, 12.794], [1.34, 2.821, 4.857], [0.398, 4.839, 1.768], [10.733, 8.869, 12.502], [5.245, 6.135, 1.587], [7.013, 0.558, 2.818], [0.876, 6.725, 6.243], [5.675, 8.531, 7.325], [2.561, 7.947, 9.679], [10.686, 5.096, 9.507]], "Te": [[3.295, 13.71, 11.619], [10.049, 13.698, 11.955], [1.215, 11.42, 1.185], [11.173, 11.161, 6.471], [3.927, 2.688, 1.004], [5.266, 0.605, 8.639], [6.967, 5.761, 5.164], [9.535, 6.755, 1.624], [12.561, 0.349, 5.529], [8.397, 2.864, 10.638], [13.717, 9.829, 9.402], [13.57, 8.077, 14.218], [4.822, 4.791, 8.876], [5.373, 10.655, 10.561], [8.818, 7.858, 8.074], [9.586, 3.033, 4.17], [4.674, 3.14, 5.02], [8.469, 9.656, 4.477], [9.597, 0.832, 7.822], [10.586, 12.767, 2.982], [7.99, 10.056, 11.436], [2.199, 10.576, 5.795], [4.116, 9.044, 13.451], [12.489, 8.653, 3.781], [13.96, 0.922, 1.977]]}}, "structure_relaxed_by_dft": {"cubic_cell_side_angstrom": 14.252, "positions_angstrom": {"Ge": [[5.747, 2.656, 2.727], [8.966, 7.247, 10.814], [2.517, 1.728, 10.845], [1.06, 7.026, 1.402], [10.255, 9.118, 2.578], [4.777, 2.582, 10.321], [1.315, 13.797, 0.207], [9.205, 0.918, 1.835], [1.273, 7.04, 11.411], [13.102, 13.196, 7.143], [7.931, 0.223, 10.062], [3.168, 6.74, 0.151], [11.999, 10.197, 10.322], [13.146, 2.968, 4.847], [5.383, 8.293, 5.333], [11.348, 3.155, 0.482], [2.524, 4.332, 3.283], [9.034, 12.991, 6.258], [8.392, 13.846, 13.999], [3.688, 11.955, 4.278], [13.48, 13.061, 3.368], [8.96, 6.983, 4.661], [5.465, 10.903, 8.2], [0.042, 13.824, 10.315], [7.722, 4.226, 2.325], [14.19, 0.449, 12.623], [9.794, 10.512, 9.065]], "Sb": [[12.473, 3.672, 10.938], [7.014, 1.974, 6.622], [6.584, 7.825, 0.589], [1.032, 4.327, 7.339], [4.77, 7.557, 11.069], [7.012, 12.033, 3.454], [2.878, 6.687, 4.814], [6.203, 2.733, 12.687], [11.649, 4.614, 3.151], [3.877, 13.914, 1.035], [1.685, 11.799, 9.726], [0.578, 10.002, 12.876], [11.636, 6.554, 5.416], [7.495, 4.361, 8.259], [10.459, 10.924, 0.596], [11.984, 6.997, 8.657], [11.918, 0.541, 14.007], [1.64, 13.132, 7.118]], "Se": [[8.718, 2.961, 0.356], [11.897, 4.899, 13.13], [5.536, 12.548, 5.663], [6.299, 0.106, 12.849], [1.963, 8.429, 3.134], [7.238, 6.325, 12.934], [7.911, 11.866, 8.244], [4.854, 10.843, 2.506], [7.885, 11.491, 0.522], [12.787, 3.638, 7.148], [0.062, 5.341, 9.94], [2.791, 13.991, 3.435], [12.179, 13.773, 9.28], [3.192, 5.467, 12.365], [1.003, 1.445, 9.037], [1.078, 2.582, 12.583], [12.73, 11.455, 12.21], [1.316, 2.805, 4.936], [0.293, 4.922, 2.08], [11.498, 7.963, 11.241], [4.869, 6.073, 1.705], [6.856, 0.485, 2.734], [0.672, 6.69, 6.248], [5.781, 8.529, 7.731], [2.636, 7.913, 9.577], [10.609, 4.891, 9.491]], "Te": [[3.341, 13.515, 11.397], [9.972, 13.629, 11.884], [0.738, 11.402, 1.097], [11.275, 11.37, 6.545], [3.781, 2.487, 0.937], [5.245, 0.708, 8.497], [6.661, 5.866, 5.271], [9.164, 6.736, 1.947], [12.098, 0.521, 5.174], [8.327, 2.911, 10.736], [13.798, 9.706, 8.587], [13.333, 8.123, 0.129], [4.81, 4.837, 8.98], [5.893, 10.573, 10.96], [9.34, 8.094, 8.056], [9.349, 3.251, 4.303], [4.577, 3.066, 5.041], [8.593, 9.661, 4.576], [9.513, 0.934, 7.866], [10.859, 12.521, 2.874], [8.508, 9.896, 11.525], [1.872, 10.695, 5.659], [3.954, 9.05, 13.466], [12.55, 8.616, 3.736], [14.024, 1.038, 1.86]]}}, "run_times": ["melt and quench on a learned NEP in LAMMPS, and an anneal on PET-MAD-S 1.6, 6 runs (96 to 104 atoms): 789 to 1,044 s each on 4 vCPUs (AMD EPYC).", "r²SCAN+rVV10 relaxation in VASP, 6 runs (96 to 104 atoms): 746 to 2,915 s each on 16 vCPUs (AMD EPYC, Intel Xeon).", "r²SCAN response to a field in VASP, 3 runs (96 to 104 atoms): 1,631 to 5,973 s each on 16 vCPUs (AMD EPYC, Intel Xeon).", "r²SCAN+rVV10 force constants in VASP, 2 runs (96 to 104 atoms): 694 to 702 s each on 16 vCPUs (AMD EPYC, Intel Xeon).", "r²SCAN+rVV10 elastic constants in VASP, 6 runs (96 to 104 atoms): 692 to 1,497 s each on 16 vCPUs (AMD EPYC, Intel Xeon).", "HSE06 levels in VASP, 4 runs (96 to 104 atoms): 147 to 268 s each on 16 vCPUs (AMD EPYC, Intel Xeon).", "r²SCAN optical spectrum in VASP, 4 runs (96 to 104 atoms): 448 to 1,194 s each on 16 vCPUs (AMD EPYC, Intel Xeon).", "r²SCAN response to a field in VASP, with no result: 57 s on 16 vCPUs (Intel Xeon)."]}